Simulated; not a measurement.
{"material": "amorphous MgSiO₃ on GaN", "family": "amorphous insulators on GaN and silicon carbide", "design": {"channel": "GaN", "host": "Si", "guest": "Mg", "share": 0.5, "nitrogen": 0}, "what": "one periodic stack of amorphous MgSiO₃ and GaN(0001), with two interfaces", "formula": "Ga120Mg26H18N120O87Si26", "method": "Quenched from the melt with the learned potential PET-MAD, and partly relaxed in r²SCAN with the channel's inner planes held. The barriers use this stack's line-up, HSE06 edges for the channel, and dielectric-dependent PBE0 edges for the vibrating glass. The channel is two mirrored halves, whose backs are capped with hydrogen and face each other across a gap.", "check_against_measurements": {"summary": "Barriers for holes were compared with 18 photoemission values from three groups, mostly of simple oxides on GaN. A change of insulator within one group's values was 0.63 eV off, against 1.03 eV for predicting no change, but among the metal oxides alone it was hardly better than predicting no change. Barriers for electrons failed the same check (1.6 eV off, no better than no change), and oxynitrides, the interface's own dipole and the other properties are unchecked.", "properties": {"barrier for holes": {"bar": "missed, with an error in a change of 0.63 eV, where 0.5 was allowed and predicting no change gives 1.03", "least_change_taken_as_resolved": "0.65 eV"}}, "failed": {"barrier for electrons": "an error in a change of 1.63 eV, against a bar of 0.50 and 1.60 for predicting no change"}}, "known_limit": "Against 12 measured cases on GaN and SiC, ten of this method's conduction edges were within about 0.8 eV, as often high as low. MgO's was about 3 eV too low, and that of an oxide of Al and Ti 1.5 eV too high. So a change in the barrier for electrons between insulators was no better than predicting none.", "caveats": ["By our own rule, a cell is partly crystallised if its cations' strongest Bragg peak is over half a perfect crystal's. Glassy ones have 0.15 to 0.4 of it, and some lie between.", "The hybrid's gaps of these glasses can miss those of real films by about 2 eV either way. Silica's is 9.9 eV against a measured 8.9 (Afanas'ev and Stesmans, 2000), and MgO's barriers on GaN are 2.3 eV for holes and 0.1 for electrons, against a measured 1.2 and 2.8 (Supardan and colleagues, 2019)."], "against_photoemission": "This very pair wasn't compared. In the check's MgO on GaN, the insulator's conduction edge over the channel's valence edge is 2.91 eV below one group's measured value, and the barrier for holes is 1.12 eV above one group's measured value. In the check's SiO₂ on GaN, the barrier for holes is within 0.1 eV of the median of 2 series of measurements (whose values span 1.2 eV). This design may miss by another amount.", "quench_ps": 14.1, "partly_crystallised": false, "strongest_bragg_peak_of_the_cations": 0.209, "barriers_ev": {"electrons": 2.573, "holes": 2.133}, "r2scan_gap_at_one_k_point_ev": 1.772, "largest_force_left_ev_angstrom": 0.035, "structure_from_learned_potential": {"lattice_angstrom": [[9.567, 5.524, 0.0], [-9.567, 5.524, 0.0], [0.0, 0.0, 46.857]], "sites_fractional": [["Ga", 0.0004, 0.5017, 0.6016], ["Ga", 0.1624, 0.8299, 0.5968], ["Ga", 0.9986, 0.9977, 0.596], ["Ga", 0.1568, 0.3252, 0.5997], ["Ga", 0.3338, 0.6691, 0.5993], ["Ga", 0.3346, 0.173, 0.5965], ["Ga", 0.4912, 0.5016, 0.5986], ["Ga", 0.6643, 0.8389, 0.5993], ["Ga", 0.4966, 0.002, 0.5977], ["Ga", 0.6672, 0.3341, 0.6], ["Ga", 0.8274, 0.664, 0.5935], ["Ga", 0.8294, 0.1676, 0.5987], ["N", 0.1667, 0.6649, 0.5854], ["N", 0.3291, 0.9994, 0.5851], ["N", 0.1633, 0.1657, 0.5839], ["N", 0.3235, 0.4959, 0.5862], ["N", 0.4968, 0.8348, 0.5847], ["N", 0.5051, 0.3425, 0.5848], ["N", 0.659, 0.6692, 0.5851], ["N", 0.833, 0.0021, 0.5852], ["N", 0.6635, 0.1683, 0.5845], ["N", 0.8339, 0.4982, 0.585], ["N", 0.9973, 0.8311, 0.5827], ["N", 0.9957, 0.3333, 0.5859], ["Ga", 0.1664, 0.6654, 0.5437], ["Ga", 0.3331, 0.9998, 0.5431], ["Ga", 0.1663, 0.1671, 0.5428], ["Ga", 0.3315, 0.4991, 0.5438], ["Ga", 0.4994, 0.8334, 0.5433], ["Ga", 0.502, 0.3354, 0.5433], ["Ga", 0.6646, 0.6672, 0.5431], ["Ga", 0.833, 0.0004, 0.5433], ["Ga", 0.6665, 0.1673, 0.5432], ["Ga", 0.8338, 0.4981, 0.5434], ["Ga", 0.0005, 0.8335, 0.5419], ["Ga", 0.9995, 0.3336, 0.544], ["N", 0.0, 0.5, 0.5297], ["N", 0.1667, 0.8333, 0.5297], ["N", 0.0, 0.0, 0.5297], ["N", 0.1667, 0.3333, 0.5297], ["N", 0.3333, 0.6667, 0.5297], ["N", 0.3333, 0.1667, 0.5297], ["N", 0.5, 0.5, 0.5297], ["N", 0.6667, 0.8333, 0.5297], ["N", 0.5, 0.0, 0.5297], ["N", 0.6667, 0.3333, 0.5297], ["N", 0.8333, 0.6667, 0.5297], ["N", 0.8333, 0.1667, 0.5297], ["Ga", 0.0, 0.5, 0.4879], ["Ga", 0.1667, 0.8333, 0.4879], ["Ga", 0.0, 0.0, 0.4879], ["Ga", 0.1667, 0.3333, 0.4879], ["Ga", 0.3333, 0.6667, 0.4879], ["Ga", 0.3333, 0.1667, 0.4879], ["Ga", 0.5, 0.5, 0.4879], ["Ga", 0.6667, 0.8333, 0.4879], ["Ga", 0.5, 0.0, 0.4879], ["Ga", 0.6667, 0.3333, 0.4879], ["Ga", 0.8333, 0.6667, 0.4879], ["Ga", 0.8333, 0.1667, 0.4879], ["N", 0.1667, 0.6667, 0.4743], ["N", 0.3333, 1.0, 0.4743], ["N", 0.1667, 0.1667, 0.4743], ["N", 0.3333, 0.5, 0.4743], ["N", 0.5, 0.8333, 0.4743], ["N", 0.5, 0.3333, 0.4743], ["N", 0.6667, 0.6667, 0.4743], ["N", 0.8333, 1.0, 0.4743], ["N", 0.6667, 0.1667, 0.4743], ["N", 0.8333, 0.5, 0.4743], ["N", 0.0, 0.8333, 0.4743], ["N", 1.0, 0.3333, 0.4743], ["Ga", 0.1667, 0.6667, 0.4325], ["Ga", 0.3333, 1.0, 0.4325], ["Ga", 0.1667, 0.1667, 0.4325], ["Ga", 0.3333, 0.5, 0.4325], ["Ga", 0.5, 0.8333, 0.4325], ["Ga", 0.5, 0.3333, 0.4325], ["Ga", 0.6667, 0.6667, 0.4325], ["Ga", 0.8333, 1.0, 0.4325], ["Ga", 0.6667, 0.1667, 0.4325], ["Ga", 0.8333, 0.5, 0.4325], ["Ga", 0.0, 0.8333, 0.4325], ["Ga", 1.0, 0.3333, 0.4325], ["N", 0.0, 0.5, 0.4189], ["N", 0.1667, 0.8333, 0.4189], ["N", 0.0, 0.0, 0.4189], ["N", 0.1667, 0.3333, 0.4189], ["N", 0.3333, 0.6667, 0.4189], ["N", 0.3333, 0.1667, 0.4189], ["N", 0.5, 0.5, 0.4189], ["N", 0.6667, 0.8333, 0.4189], ["N", 0.5, 0.0, 0.4189], ["N", 0.6667, 0.3333, 0.4189], ["N", 0.8333, 0.6667, 0.4189], ["N", 0.8333, 0.1667, 0.4189], ["Ga", 0.0, 0.5, 0.3771], ["Ga", 0.1667, 0.8333, 0.3771], ["Ga", 0.0, 0.0, 0.3771], ["Ga", 0.1667, 0.3333, 0.3771], ["Ga", 0.3333, 0.6667, 0.3771], ["Ga", 0.3333, 0.1667, 0.3771], ["Ga", 0.5, 0.5, 0.3771], ["Ga", 0.6667, 0.8333, 0.3771], ["Ga", 0.5, 0.0, 0.3771], ["Ga", 0.6667, 0.3333, 0.3771], ["Ga", 0.8333, 0.6667, 0.3771], ["Ga", 0.8333, 0.1667, 0.3771], ["N", 0.1667, 0.6667, 0.3634], ["N", 0.3333, 1.0, 0.3634], ["N", 0.1667, 0.1667, 0.3634], ["N", 0.3333, 0.5, 0.3634], ["N", 0.5, 0.8333, 0.3634], ["N", 0.5, 0.3333, 0.3634], ["N", 0.6667, 0.6667, 0.3634], ["N", 0.8333, 1.0, 0.3634], ["N", 0.6667, 0.1667, 0.3634], ["N", 0.8333, 0.5, 0.3634], ["N", 0.0, 0.8333, 0.3634], ["N", 1.0, 0.3333, 0.3634], ["H", 0.3333, 1.0, 0.3417], ["H", 0.1667, 0.1667, 0.3417], ["H", 0.3333, 0.5, 0.3417], ["H", 0.5, 0.8333, 0.3417], ["H", 0.6667, 0.6667, 0.3417], ["H", 0.6667, 0.1667, 0.3417], ["H", 0.8333, 0.5, 0.3417], ["H", 0.0, 0.8333, 0.3417], ["H", 1.0, 0.3333, 0.3417], ["Ga", 0.9999, 0.5019, 0.0016], ["Ga", 0.1696, 0.8299, 0.9991], ["Ga", 0.0013, 0.9957, 0.9998], ["Ga", 0.1661, 0.3358, 0.0012], ["Ga", 0.3333, 0.6676, 0.0015], ["Ga", 0.3294, 0.1638, 0.9985], ["Ga", 0.498, 0.4976, 0.002], ["Ga", 0.6675, 0.8386, 0.9969], ["Ga", 0.497, 0.9943, 0.9975], ["Ga", 0.6655, 0.3221, 0.0013], ["Ga", 0.8256, 0.6565, 0.0024], ["Ga", 0.8409, 0.1651, 0.9978], ["N", 0.1667, 0.6647, 0.015], ["N", 0.3346, 0.0009, 0.013], ["N", 0.1654, 0.1676, 0.0136], ["N", 0.3333, 0.4998, 0.0142], ["N", 0.5014, 0.8329, 0.0137], ["N", 0.4994, 0.3294, 0.0129], ["N", 0.6653, 0.6687, 0.0129], ["N", 0.8369, 0.9989, 0.0131], ["N", 0.6684, 0.155, 0.013], ["N", 0.8276, 0.4928, 0.0149], ["N", 0.9976, 0.8239, 0.0126], ["N", 0.998, 0.3337, 0.0138], ["Ga", 0.1669, 0.6669, 0.0559], ["Ga", 0.3344, 0.0004, 0.0547], ["Ga", 0.1667, 0.1667, 0.0552], ["Ga", 0.3329, 0.5002, 0.0559], ["Ga", 0.501, 0.8343, 0.0549], ["Ga", 0.4996, 0.3319, 0.0551], ["Ga", 0.6666, 0.6684, 0.0553], ["Ga", 0.8337, 0.0001, 0.0546], ["Ga", 0.6669, 0.1635, 0.0548], ["Ga", 0.8326, 0.4988, 0.0562], ["Ga", 0.0006, 0.8325, 0.0551], ["Ga", 0.9989, 0.3327, 0.0554], ["N", 0.0, 0.5, 0.0691], ["N", 0.1667, 0.8333, 0.0691], ["N", 0.0, 0.0, 0.0691], ["N", 0.1667, 0.3333, 0.0691], ["N", 0.3333, 0.6667, 0.0691], ["N", 0.3333, 0.1667, 0.0691], ["N", 0.5, 0.5, 0.0691], ["N", 0.6667, 0.8333, 0.0691], ["N", 0.5, 0.0, 0.0691], ["N", 0.6667, 0.3333, 0.0691], ["N", 0.8333, 0.6667, 0.0691], ["N", 0.8333, 0.1667, 0.0691], ["Ga", 0.0, 0.5, 0.1109], ["Ga", 0.1667, 0.8333, 0.1109], ["Ga", 0.0, 0.0, 0.1109], ["Ga", 0.1667, 0.3333, 0.1109], ["Ga", 0.3333, 0.6667, 0.1109], ["Ga", 0.3333, 0.1667, 0.1109], ["Ga", 0.5, 0.5, 0.1109], ["Ga", 0.6667, 0.8333, 0.1109], ["Ga", 0.5, 0.0, 0.1109], ["Ga", 0.6667, 0.3333, 0.1109], ["Ga", 0.8333, 0.6667, 0.1109], ["Ga", 0.8333, 0.1667, 0.1109], ["N", 0.1667, 0.6667, 0.1245], ["N", 0.3333, 1.0, 0.1245], ["N", 0.1667, 0.1667, 0.1245], ["N", 0.3333, 0.5, 0.1245], ["N", 0.5, 0.8333, 0.1245], ["N", 0.5, 0.3333, 0.1245], ["N", 0.6667, 0.6667, 0.1245], ["N", 0.8333, 1.0, 0.1245], ["N", 0.6667, 0.1667, 0.1245], ["N", 0.8333, 0.5, 0.1245], ["N", 0.0, 0.8333, 0.1245], ["N", 1.0, 0.3333, 0.1245], ["Ga", 0.1667, 0.6667, 0.1663], ["Ga", 0.3333, 1.0, 0.1663], ["Ga", 0.1667, 0.1667, 0.1663], ["Ga", 0.3333, 0.5, 0.1663], ["Ga", 0.5, 0.8333, 0.1663], ["Ga", 0.5, 0.3333, 0.1663], ["Ga", 0.6667, 0.6667, 0.1663], ["Ga", 0.8333, 1.0, 0.1663], ["Ga", 0.6667, 0.1667, 0.1663], ["Ga", 0.8333, 0.5, 0.1663], ["Ga", 0.0, 0.8333, 0.1663], ["Ga", 1.0, 0.3333, 0.1663], ["N", 0.0, 0.5, 0.1799], ["N", 0.1667, 0.8333, 0.1799], ["N", 0.0, 0.0, 0.1799], ["N", 0.1667, 0.3333, 0.1799], ["N", 0.3333, 0.6667, 0.1799], ["N", 0.3333, 0.1667, 0.1799], ["N", 0.5, 0.5, 0.1799], ["N", 0.6667, 0.8333, 0.1799], ["N", 0.5, 0.0, 0.1799], ["N", 0.6667, 0.3333, 0.1799], ["N", 0.8333, 0.6667, 0.1799], ["N", 0.8333, 0.1667, 0.1799], ["Ga", 0.0, 0.5, 0.2217], ["Ga", 0.1667, 0.8333, 0.2217], ["Ga", 0.0, 0.0, 0.2217], ["Ga", 0.1667, 0.3333, 0.2217], ["Ga", 0.3333, 0.6667, 0.2217], ["Ga", 0.3333, 0.1667, 0.2217], ["Ga", 0.5, 0.5, 0.2217], ["Ga", 0.6667, 0.8333, 0.2217], ["Ga", 0.5, 0.0, 0.2217], ["Ga", 0.6667, 0.3333, 0.2217], ["Ga", 0.8333, 0.6667, 0.2217], ["Ga", 0.8333, 0.1667, 0.2217], ["N", 0.1667, 0.6667, 0.2354], ["N", 0.3333, 1.0, 0.2354], ["N", 0.1667, 0.1667, 0.2354], ["N", 0.3333, 0.5, 0.2354], ["N", 0.5, 0.8333, 0.2354], ["N", 0.5, 0.3333, 0.2354], ["N", 0.6667, 0.6667, 0.2354], ["N", 0.8333, 1.0, 0.2354], ["N", 0.6667, 0.1667, 0.2354], ["N", 0.8333, 0.5, 0.2354], ["N", 0.0, 0.8333, 0.2354], ["N", 1.0, 0.3333, 0.2354], ["H", 0.3333, 1.0, 0.2571], ["H", 0.1667, 0.1667, 0.2571], ["H", 0.3333, 0.5, 0.2571], ["H", 0.5, 0.8333, 0.2571], ["H", 0.6667, 0.6667, 0.2571], ["H", 0.6667, 0.1667, 0.2571], ["H", 0.8333, 0.5, 0.2571], ["H", 0.0, 0.8333, 0.2571], ["H", 1.0, 0.3333, 0.2571], ["O", 0.2269, 0.2377, 0.8612], ["O", 0.017, 0.0328, 0.7351], ["Mg", 0.7576, 0.8293, 0.9266], ["O", 0.035, 0.7908, 0.8743], ["Si", 0.0272, 0.8494, 0.9052], ["Mg", 0.0543, 0.548, 0.7397], ["O", 0.0262, 0.9815, 0.9619], ["O", 0.4946, 0.539, 0.6394], ["O", 0.7648, 0.5742, 0.96], ["O", 0.1759, 0.9814, 0.9165], ["Mg", 0.1762, 0.1132, 0.6546], ["Mg", 0.1888, 0.8419, 0.8504], ["Mg", 0.6535, 0.5099, 0.6508], ["O", 0.3484, 0.2032, 0.6338], ["O", 0.9897, 0.535, 0.9638], ["Mg", 0.9417, 0.5613, 0.8118], ["O", 0.7115, 0.7398, 0.8634], ["Si", 0.3305, 0.8132, 0.9462], ["Si", 0.4431, 0.82, 0.83], ["Mg", 0.8841, 0.756, 0.8474], ["O", 0.2895, 0.9374, 0.7841], ["Si", 0.1618, 0.0749, 0.9419], ["O", 0.6771, 0.1859, 0.9117], ["Mg", 0.3898, 0.7079, 0.7201], ["Mg", 0.5387, 0.5702, 0.8807], ["Mg", 0.3153, 0.6625, 0.8808], ["O", 0.5042, 0.6653, 0.7505], ["Si", 0.0064, 0.8857, 0.7389], ["O", 0.3348, 0.3326, 0.7435], ["O", 0.3111, 0.4776, 0.7854], ["O", 0.7233, 0.3214, 0.7074], ["O", 0.5997, 0.2084, 0.7572], ["Si", 0.6687, 0.3008, 0.9311], ["Mg", 0.8676, 0.3313, 0.8937], ["O", 0.6708, 0.2744, 0.9642], ["O", 0.7384, 0.8886, 0.7152], ["O", 0.2076, 0.1959, 0.8075], ["O", 0.4946, 0.6659, 0.6889], ["Mg", 0.944, 0.2838, 0.7817], ["O", 0.4711, 0.7316, 0.8046], ["O", 0.9093, 0.1073, 0.7983], ["O", 0.3221, 0.7814, 0.9129], ["O", 0.7926, 0.1581, 0.6382], ["Si", 0.6751, 0.8623, 0.869], ["O", 0.7456, 0.5572, 0.6883], ["O", 0.0517, 0.7689, 0.8184], ["Si", 0.5996, 0.4725, 0.8196], ["Si", 0.6612, 0.9752, 0.716], ["Mg", 0.1662, 0.6615, 0.662], ["O", 0.5166, 0.025, 0.6376], ["Si", 0.2665, 0.9324, 0.7031], ["Si", 0.6116, 0.5158, 0.9409], ["O", 0.3386, 0.6804, 0.962], ["O", 0.515, 0.9092, 0.7328], ["Si", 0.2439, 0.4069, 0.7531], ["Mg", 0.4729, 0.1717, 0.6569], ["O", 0.5045, 0.9783, 0.8207], ["Mg", 0.9797, 0.1705, 0.7181], ["O", 0.2261, 0.525, 0.7351], ["Si", 0.7401, 0.2605, 0.7388], ["O", 0.9903, 0.5883, 0.703], ["O", 0.1117, 0.7873, 0.6357], ["O", 0.4949, 0.4719, 0.8438], ["O", 0.6442, 0.0257, 0.6837], ["Mg", 0.4276, 0.0987, 0.8156], ["O", 0.3548, 0.5198, 0.9003], ["O", 0.5083, 0.7851, 0.8592], ["O", 0.0078, 0.4255, 0.8099], ["O", 0.3043, 0.1601, 0.9599], ["O", 0.5338, 0.3126, 0.8065], ["Si", 0.1272, 0.3215, 0.6704], ["O", 0.1639, 0.3756, 0.962], ["O", 0.0361, 0.8933, 0.7734], ["O", 0.0693, 0.6694, 0.7714], ["O", 0.0108, 0.9604, 0.635], ["O", 0.5645, 0.3647, 0.926], ["O", 0.0268, 0.3358, 0.9118], ["O", 0.3672, 0.0605, 0.7244], ["O", 0.8202, 0.4426, 0.9205], ["O", 0.9847, 0.2963, 0.6855], ["Mg", 0.3207, 0.2109, 0.71], ["O", 0.9609, 0.2294, 0.8491], ["O", 0.5711, 0.5514, 0.7913], ["Si", 0.0384, 0.2627, 0.9408], ["O", 0.0102, 0.4963, 0.6405], ["O", 0.5019, 0.323, 0.6869], ["O", 0.4902, 0.5041, 0.962], ["O", 0.6221, 0.4749, 0.7349], ["O", 0.8656, 0.7362, 0.7292], ["O", 0.1647, 0.2176, 0.6889], ["O", 0.6578, 0.8806, 0.6372], ["Mg", 0.2962, 0.3871, 0.8295], ["Si", 0.6389, 0.4092, 0.7063], ["Si", 0.0317, 0.4009, 0.8432], ["O", 0.8913, 0.1752, 0.9581], ["O", 0.8822, 0.3748, 0.754], ["Si", 0.9033, 0.573, 0.9427], ["O", 0.2853, 0.745, 0.8426], ["O", 0.6796, 0.9169, 0.9007], ["O", 0.2668, 0.0362, 0.8405], ["Si", 0.9778, 0.8048, 0.6446], ["O", 0.918, 0.9007, 0.9045], ["O", 0.9445, 0.4538, 0.861], ["Mg", 0.1868, 0.3372, 0.8893], ["O", 0.2836, 0.7982, 0.6947], ["O", 0.2694, 0.0283, 0.6764], ["O", 0.8277, 0.6779, 0.6332], ["O", 0.1182, 0.2654, 0.6377], ["Si", 0.9052, 0.0818, 0.8323], ["O", 0.7671, 0.558, 0.825], ["O", 0.9622, 0.7971, 0.6785], ["Mg", 0.3398, 0.5278, 0.9419], ["Mg", 0.5116, 0.3555, 0.7659], ["Mg", 0.6503, 0.0099, 0.9338], ["Si", 0.1253, 0.8186, 0.7869], ["Si", 0.4718, 0.6192, 0.7831], ["O", 0.2072, 0.8266, 0.9617], ["O", 0.1935, 0.4623, 0.8525], ["O", 0.7737, 0.1323, 0.731], ["Si", 0.6525, 0.0137, 0.6496], ["O", 0.0028, 0.0078, 0.8387], ["O", 0.6449, 0.6278, 0.9168], ["O", 0.4777, 0.9581, 0.9572], ["O", 0.3512, 0.6814, 0.6393], ["O", 0.9811, 0.7159, 0.9266], ["Mg", 0.6483, 0.6875, 0.7231], ["O", 0.2525, 0.4821, 0.6717], ["O", 0.1235, 0.1881, 0.9261], ["Si", 0.1785, 0.1151, 0.8385], ["O", 0.1189, 0.8613, 0.7218], ["O", 0.753, 0.9797, 0.8445], ["O", 0.0826, 0.2777, 0.7562], ["Mg", 0.0658, 0.1028, 0.7772], ["Si", 0.9073, 0.6705, 0.7012], ["Mg", 0.8574, 0.3395, 0.6614], ["O", 0.6821, 0.8724, 0.9591], ["Si", 0.4103, 0.5984, 0.6599], ["Mg", 0.4451, 0.0079, 0.7558], ["O", 0.6708, 0.3447, 0.6399]]}, "structure_after_r2scan": {"lattice_angstrom": [[9.567, 5.524, 0.0], [-9.567, 5.524, 0.0], [0.0, 0.0, 46.857]], "sites_fractional": [["Ga", 0.0008, 0.5018, 0.6021], ["Ga", 0.1625, 0.8298, 0.5974], ["Ga", 0.9991, 0.9982, 0.5965], ["Ga", 0.1574, 0.3257, 0.6001], ["Ga", 0.3343, 0.6695, 0.5998], ["Ga", 0.3352, 0.1732, 0.5969], ["Ga", 0.4915, 0.5019, 0.599], ["Ga", 0.6646, 0.8394, 0.5997], ["Ga", 0.4971, 0.0022, 0.5982], ["Ga", 0.6675, 0.3344, 0.6004], ["Ga", 0.8278, 0.6645, 0.5941], ["Ga", 0.8297, 0.168, 0.5991], ["N", 0.1671, 0.6654, 0.5858], ["N", 0.3294, 0.9992, 0.5854], ["N", 0.1637, 0.1661, 0.5842], ["N", 0.3241, 0.4965, 0.5864], ["N", 0.4973, 0.8351, 0.5849], ["N", 0.5052, 0.3428, 0.5849], ["N", 0.6596, 0.6696, 0.5854], ["N", 0.8335, 0.0025, 0.5854], ["N", 0.6639, 0.1685, 0.5847], ["N", 0.8345, 0.499, 0.5853], ["N", 0.9977, 0.8315, 0.583], ["N", 0.9962, 0.3335, 0.5862], ["Ga", 0.1664, 0.6655, 0.5439], ["Ga", 0.3331, 0.9997, 0.5434], ["Ga", 0.1664, 0.1672, 0.543], ["Ga", 0.3315, 0.4992, 0.544], ["Ga", 0.4994, 0.8335, 0.5435], ["Ga", 0.5021, 0.3355, 0.5435], ["Ga", 0.6647, 0.6673, 0.5433], ["Ga", 0.8331, 0.0006, 0.5435], ["Ga", 0.6665, 0.1674, 0.5435], ["Ga", 0.8338, 0.4983, 0.5437], ["Ga", 0.0005, 0.8336, 0.5421], ["Ga", 0.9995, 0.3336, 0.5442], ["N", 0.0, 0.5, 0.5297], ["N", 0.1667, 0.8333, 0.5297], ["N", 0.0, 0.0, 0.5297], ["N", 0.1667, 0.3333, 0.5297], ["N", 0.3333, 0.6667, 0.5297], ["N", 0.3333, 0.1667, 0.5297], ["N", 0.5, 0.5, 0.5297], ["N", 0.6667, 0.8333, 0.5297], ["N", 0.5, 0.0, 0.5297], ["N", 0.6667, 0.3333, 0.5297], ["N", 0.8333, 0.6667, 0.5297], ["N", 0.8333, 0.1667, 0.5297], ["Ga", 0.0, 0.5, 0.4879], ["Ga", 0.1667, 0.8333, 0.4879], ["Ga", 0.0, 0.0, 0.4879], ["Ga", 0.1667, 0.3333, 0.4879], ["Ga", 0.3333, 0.6667, 0.4879], ["Ga", 0.3333, 0.1667, 0.4879], ["Ga", 0.5, 0.5, 0.4879], ["Ga", 0.6667, 0.8333, 0.4879], ["Ga", 0.5, 0.0, 0.4879], ["Ga", 0.6667, 0.3333, 0.4879], ["Ga", 0.8333, 0.6667, 0.4879], ["Ga", 0.8333, 0.1667, 0.4879], ["N", 0.1667, 0.6667, 0.4743], ["N", 0.3333, 1.0, 0.4743], ["N", 0.1667, 0.1667, 0.4743], ["N", 0.3333, 0.5, 0.4743], ["N", 0.5, 0.8333, 0.4743], ["N", 0.5, 0.3333, 0.4743], ["N", 0.6667, 0.6667, 0.4743], ["N", 0.8333, 1.0, 0.4743], ["N", 0.6667, 0.1667, 0.4743], ["N", 0.8333, 0.5, 0.4743], ["N", 0.0, 0.8333, 0.4743], ["N", 1.0, 0.3333, 0.4743], ["Ga", 0.1667, 0.6667, 0.4325], ["Ga", 0.3333, 1.0, 0.4325], ["Ga", 0.1667, 0.1667, 0.4325], ["Ga", 0.3333, 0.5, 0.4325], ["Ga", 0.5, 0.8333, 0.4325], ["Ga", 0.5, 0.3333, 0.4325], ["Ga", 0.6667, 0.6667, 0.4325], ["Ga", 0.8333, 1.0, 0.4325], ["Ga", 0.6667, 0.1667, 0.4325], ["Ga", 0.8333, 0.5, 0.4325], ["Ga", 0.0, 0.8333, 0.4325], ["Ga", 1.0, 0.3333, 0.4325], ["N", 0.0, 0.5, 0.4189], ["N", 0.1667, 0.8333, 0.4189], ["N", 0.0, 0.0, 0.4189], ["N", 0.1667, 0.3333, 0.4189], ["N", 0.3333, 0.6667, 0.4189], ["N", 0.3333, 0.1667, 0.4189], ["N", 0.5, 0.5, 0.4189], ["N", 0.6667, 0.8333, 0.4189], ["N", 0.5, 0.0, 0.4189], ["N", 0.6667, 0.3333, 0.4189], ["N", 0.8333, 0.6667, 0.4189], ["N", 0.8333, 0.1667, 0.4189], ["Ga", 0.0, 0.5, 0.3771], ["Ga", 0.1667, 0.8333, 0.3771], ["Ga", 0.0, 0.0, 0.3771], ["Ga", 0.1667, 0.3333, 0.3771], ["Ga", 0.3333, 0.6667, 0.3771], ["Ga", 0.3333, 0.1667, 0.3771], ["Ga", 0.5, 0.5, 0.3771], ["Ga", 0.6667, 0.8333, 0.3771], ["Ga", 0.5, 0.0, 0.3771], ["Ga", 0.6667, 0.3333, 0.3771], ["Ga", 0.8333, 0.6667, 0.3771], ["Ga", 0.8333, 0.1667, 0.3771], ["N", 0.1667, 0.6667, 0.3634], ["N", 0.3333, 1.0, 0.3634], ["N", 0.1667, 0.1667, 0.3634], ["N", 0.3333, 0.5, 0.3634], ["N", 0.5, 0.8333, 0.3634], ["N", 0.5, 0.3333, 0.3634], ["N", 0.6667, 0.6667, 0.3634], ["N", 0.8333, 1.0, 0.3634], ["N", 0.6667, 0.1667, 0.3634], ["N", 0.8333, 0.5, 0.3634], ["N", 0.0, 0.8333, 0.3634], ["N", 1.0, 0.3333, 0.3634], ["H", 0.3333, 1.0, 0.3417], ["H", 0.1667, 0.1667, 0.3417], ["H", 0.3333, 0.5, 0.3417], ["H", 0.5, 0.8333, 0.3417], ["H", 0.6667, 0.6667, 0.3417], ["H", 0.6667, 0.1667, 0.3417], ["H", 0.8333, 0.5, 0.3417], ["H", 0.0, 0.8333, 0.3417], ["H", 1.0, 0.3333, 0.3417], ["Ga", 0.0022, 0.5044, 0.0017], ["Ga", 0.1727, 0.8319, 0.9991], ["Ga", 0.0043, 0.9982, 0.9999], ["Ga", 0.1685, 0.3381, 0.0013], ["Ga", 0.3363, 0.6699, 0.0017], ["Ga", 0.3321, 0.1661, 0.9988], ["Ga", 0.5007, 0.4997, 0.0021], ["Ga", 0.6708, 0.841, 0.9973], ["Ga", 0.4999, 0.9965, 0.9977], ["Ga", 0.6689, 0.3245, 0.0013], ["Ga", 0.828, 0.6584, 0.0025], ["Ga", 0.8439, 0.1674, 0.9978], ["N", 0.1696, 0.6668, 0.0151], ["N", 0.3373, 0.0031, 0.0132], ["N", 0.1682, 0.1702, 0.0138], ["N", 0.3362, 0.5019, 0.0143], ["N", 0.5042, 0.8352, 0.0139], ["N", 0.5027, 0.3316, 0.0128], ["N", 0.6677, 0.6703, 0.0131], ["N", 0.8404, 0.0018, 0.0133], ["N", 0.6708, 0.1572, 0.013], ["N", 0.8303, 0.4949, 0.0151], ["N", 0.0004, 0.826, 0.0126], ["N", 0.0004, 0.3361, 0.0138], ["Ga", 0.1672, 0.6672, 0.0559], ["Ga", 0.3347, 0.0007, 0.0547], ["Ga", 0.167, 0.1671, 0.0552], ["Ga", 0.3332, 0.5005, 0.0558], ["Ga", 0.5014, 0.8346, 0.055], ["Ga", 0.4999, 0.3322, 0.0551], ["Ga", 0.6669, 0.6686, 0.0552], ["Ga", 0.8341, 0.0005, 0.0547], ["Ga", 0.6671, 0.1636, 0.0548], ["Ga", 0.8329, 0.499, 0.0562], ["Ga", 0.0009, 0.8327, 0.055], ["Ga", 0.9991, 0.333, 0.0553], ["N", 0.0, 0.5, 0.0691], ["N", 0.1667, 0.8333, 0.0691], ["N", 0.0, 0.0, 0.0691], ["N", 0.1667, 0.3333, 0.0691], ["N", 0.3333, 0.6667, 0.0691], ["N", 0.3333, 0.1667, 0.0691], ["N", 0.5, 0.5, 0.0691], ["N", 0.6667, 0.8333, 0.0691], ["N", 0.5, 0.0, 0.0691], ["N", 0.6667, 0.3333, 0.0691], ["N", 0.8333, 0.6667, 0.0691], ["N", 0.8333, 0.1667, 0.0691], ["Ga", 0.0, 0.5, 0.1109], ["Ga", 0.1667, 0.8333, 0.1109], ["Ga", 0.0, 0.0, 0.1109], ["Ga", 0.1667, 0.3333, 0.1109], ["Ga", 0.3333, 0.6667, 0.1109], ["Ga", 0.3333, 0.1667, 0.1109], ["Ga", 0.5, 0.5, 0.1109], ["Ga", 0.6667, 0.8333, 0.1109], ["Ga", 0.5, 0.0, 0.1109], ["Ga", 0.6667, 0.3333, 0.1109], ["Ga", 0.8333, 0.6667, 0.1109], ["Ga", 0.8333, 0.1667, 0.1109], ["N", 0.1667, 0.6667, 0.1245], ["N", 0.3333, 1.0, 0.1245], ["N", 0.1667, 0.1667, 0.1245], ["N", 0.3333, 0.5, 0.1245], ["N", 0.5, 0.8333, 0.1245], ["N", 0.5, 0.3333, 0.1245], ["N", 0.6667, 0.6667, 0.1245], ["N", 0.8333, 1.0, 0.1245], ["N", 0.6667, 0.1667, 0.1245], ["N", 0.8333, 0.5, 0.1245], ["N", 0.0, 0.8333, 0.1245], ["N", 1.0, 0.3333, 0.1245], ["Ga", 0.1667, 0.6667, 0.1663], ["Ga", 0.3333, 1.0, 0.1663], ["Ga", 0.1667, 0.1667, 0.1663], ["Ga", 0.3333, 0.5, 0.1663], ["Ga", 0.5, 0.8333, 0.1663], ["Ga", 0.5, 0.3333, 0.1663], ["Ga", 0.6667, 0.6667, 0.1663], ["Ga", 0.8333, 1.0, 0.1663], ["Ga", 0.6667, 0.1667, 0.1663], ["Ga", 0.8333, 0.5, 0.1663], ["Ga", 0.0, 0.8333, 0.1663], ["Ga", 1.0, 0.3333, 0.1663], ["N", 0.0, 0.5, 0.1799], ["N", 0.1667, 0.8333, 0.1799], ["N", 0.0, 0.0, 0.1799], ["N", 0.1667, 0.3333, 0.1799], ["N", 0.3333, 0.6667, 0.1799], ["N", 0.3333, 0.1667, 0.1799], ["N", 0.5, 0.5, 0.1799], ["N", 0.6667, 0.8333, 0.1799], ["N", 0.5, 0.0, 0.1799], ["N", 0.6667, 0.3333, 0.1799], ["N", 0.8333, 0.6667, 0.1799], ["N", 0.8333, 0.1667, 0.1799], ["Ga", 0.0, 0.5, 0.2217], ["Ga", 0.1667, 0.8333, 0.2217], ["Ga", 0.0, 0.0, 0.2217], ["Ga", 0.1667, 0.3333, 0.2217], ["Ga", 0.3333, 0.6667, 0.2217], ["Ga", 0.3333, 0.1667, 0.2217], ["Ga", 0.5, 0.5, 0.2217], ["Ga", 0.6667, 0.8333, 0.2217], ["Ga", 0.5, 0.0, 0.2217], ["Ga", 0.6667, 0.3333, 0.2217], ["Ga", 0.8333, 0.6667, 0.2217], ["Ga", 0.8333, 0.1667, 0.2217], ["N", 0.1667, 0.6667, 0.2354], ["N", 0.3333, 1.0, 0.2354], ["N", 0.1667, 0.1667, 0.2354], ["N", 0.3333, 0.5, 0.2354], ["N", 0.5, 0.8333, 0.2354], ["N", 0.5, 0.3333, 0.2354], ["N", 0.6667, 0.6667, 0.2354], ["N", 0.8333, 1.0, 0.2354], ["N", 0.6667, 0.1667, 0.2354], ["N", 0.8333, 0.5, 0.2354], ["N", 0.0, 0.8333, 0.2354], ["N", 1.0, 0.3333, 0.2354], ["H", 0.3333, 1.0, 0.2571], ["H", 0.1667, 0.1667, 0.2571], ["H", 0.3333, 0.5, 0.2571], ["H", 0.5, 0.8333, 0.2571], ["H", 0.6667, 0.6667, 0.2571], ["H", 0.6667, 0.1667, 0.2571], ["H", 0.8333, 0.5, 0.2571], ["H", 0.0, 0.8333, 0.2571], ["H", 1.0, 0.3333, 0.2571], ["O", 0.2385, 0.2455, 0.8617], ["O", 0.0228, 0.0358, 0.736], ["Mg", 0.766, 0.8351, 0.9269], ["O", 0.0416, 0.795, 0.8754], ["Si", 0.0342, 0.8588, 0.9058], ["Mg", 0.06, 0.5524, 0.7405], ["O", 0.0348, 0.9895, 0.9622], ["O", 0.4945, 0.5386, 0.6398], ["O", 0.7684, 0.5782, 0.9606], ["O", 0.1841, 0.9892, 0.9169], ["Mg", 0.1785, 0.1148, 0.6554], ["Mg", 0.1961, 0.8471, 0.8514], ["Mg", 0.6542, 0.5109, 0.6519], ["O", 0.3494, 0.2012, 0.6343], ["O", 0.995, 0.5439, 0.9642], ["Mg", 0.9503, 0.5659, 0.8131], ["O", 0.721, 0.7487, 0.864], ["Si", 0.3387, 0.8188, 0.9464], ["Si", 0.4526, 0.827, 0.83], ["Mg", 0.8919, 0.7608, 0.848], ["O", 0.295, 0.9413, 0.7853], ["Si", 0.1694, 0.0829, 0.942], ["O", 0.6894, 0.1955, 0.9117], ["Mg", 0.3951, 0.7108, 0.7206], ["Mg", 0.5475, 0.5787, 0.8809], ["Mg", 0.3246, 0.669, 0.8808], ["O", 0.5111, 0.6685, 0.7509], ["Si", 0.0108, 0.888, 0.7399], ["O", 0.3403, 0.3362, 0.7442], ["O", 0.319, 0.4821, 0.786], ["O", 0.7288, 0.324, 0.7076], ["O", 0.6063, 0.2116, 0.7577], ["Si", 0.679, 0.3089, 0.9312], ["Mg", 0.8782, 0.3426, 0.8935], ["O", 0.685, 0.283, 0.9642], ["O", 0.7439, 0.8922, 0.7155], ["O", 0.2181, 0.2007, 0.8081], ["O", 0.498, 0.668, 0.6891], ["Mg", 0.9495, 0.2868, 0.7822], ["O", 0.48, 0.7355, 0.8053], ["O", 0.9188, 0.1128, 0.7994], ["O", 0.3287, 0.7854, 0.9131], ["O", 0.7948, 0.1598, 0.6387], ["Si", 0.6846, 0.8712, 0.8696], ["O", 0.7499, 0.5598, 0.6891], ["O", 0.059, 0.7742, 0.8195], ["Si", 0.6085, 0.4784, 0.8202], ["Si", 0.6663, 0.9786, 0.7164], ["Mg", 0.1636, 0.6603, 0.6637], ["O", 0.5186, 0.0263, 0.6381], ["Si", 0.2704, 0.9349, 0.7042], ["Si", 0.6168, 0.5205, 0.9412], ["O", 0.3457, 0.6856, 0.9623], ["O", 0.5203, 0.9123, 0.7333], ["Si", 0.2503, 0.4113, 0.7538], ["Mg", 0.4754, 0.1733, 0.6577], ["O", 0.5157, 0.985, 0.8203], ["Mg", 0.9853, 0.1734, 0.7188], ["O", 0.232, 0.5295, 0.7361], ["Si", 0.746, 0.2634, 0.7392], ["O", 0.9956, 0.5918, 0.7031], ["O", 0.1123, 0.7887, 0.6364], ["O", 0.5045, 0.4789, 0.8444], ["O", 0.6476, 0.0286, 0.6841], ["Mg", 0.4368, 0.105, 0.8167], ["O", 0.3637, 0.5263, 0.9006], ["O", 0.5186, 0.7949, 0.8595], ["O", 0.0187, 0.4312, 0.8099], ["O", 0.3113, 0.1683, 0.9603], ["O", 0.5429, 0.3182, 0.8075], ["Si", 0.1302, 0.3239, 0.671], ["O", 0.1686, 0.3812, 0.9624], ["O", 0.0414, 0.896, 0.7743], ["O", 0.0761, 0.6732, 0.7723], ["O", 0.012, 0.9622, 0.6356], ["O", 0.5715, 0.369, 0.9267], ["O", 0.0353, 0.3451, 0.9122], ["O", 0.3691, 0.0613, 0.726], ["O", 0.8284, 0.4533, 0.9203], ["O", 0.9878, 0.2985, 0.686], ["Mg", 0.3236, 0.2122, 0.711], ["O", 0.976, 0.2395, 0.8499], ["O", 0.5792, 0.556, 0.7919], ["Si", 0.0447, 0.2692, 0.9409], ["O", 0.0106, 0.4966, 0.641], ["O", 0.5063, 0.3259, 0.6878], ["O", 0.4949, 0.5088, 0.9621], ["O", 0.6293, 0.4765, 0.7359], ["O", 0.8697, 0.7378, 0.7302], ["O", 0.1677, 0.2202, 0.6895], ["O", 0.6591, 0.8817, 0.6376], ["Mg", 0.3066, 0.3932, 0.8299], ["Si", 0.6438, 0.4116, 0.7071], ["Si", 0.0447, 0.4098, 0.8431], ["O", 0.8974, 0.1798, 0.958], ["O", 0.8879, 0.3781, 0.7543], ["Si", 0.9088, 0.582, 0.943], ["O", 0.2951, 0.7532, 0.8428], ["O", 0.6851, 0.9208, 0.9016], ["O", 0.2762, 0.0416, 0.8419], ["Si", 0.9786, 0.8065, 0.6454], ["O", 0.9274, 0.9131, 0.9047], ["O", 0.9574, 0.4643, 0.8607], ["Mg", 0.1951, 0.3439, 0.8894], ["O", 0.2869, 0.8005, 0.6957], ["O", 0.2731, 0.0328, 0.6779], ["O", 0.8288, 0.6796, 0.6338], ["O", 0.1229, 0.2688, 0.6382], ["Si", 0.9171, 0.0903, 0.8334], ["O", 0.7752, 0.5627, 0.8262], ["O", 0.9637, 0.8, 0.6792], ["Mg", 0.345, 0.5337, 0.9418], ["Mg", 0.5172, 0.3591, 0.7668], ["Mg", 0.6613, 0.0187, 0.9343], ["Si", 0.1313, 0.8222, 0.7878], ["Si", 0.4797, 0.6235, 0.7835], ["O", 0.2163, 0.8329, 0.962], ["O", 0.206, 0.4719, 0.8527], ["O", 0.7792, 0.1352, 0.7314], ["Si", 0.6546, 0.0152, 0.65], ["O", 0.0136, 0.0157, 0.84], ["O", 0.6531, 0.6333, 0.9171], ["O", 0.4863, 0.9636, 0.9574], ["O", 0.3517, 0.6811, 0.6397], ["O", 0.9845, 0.7282, 0.9282], ["Mg", 0.6534, 0.6913, 0.7231], ["O", 0.2549, 0.4847, 0.6728], ["O", 0.1309, 0.1958, 0.9264], ["Si", 0.1891, 0.1216, 0.8393], ["O", 0.1211, 0.8618, 0.7223], ["O", 0.7652, 0.9934, 0.8463], ["O", 0.0892, 0.2816, 0.757], ["Mg", 0.0751, 0.108, 0.7779], ["Si", 0.912, 0.6741, 0.7019], ["Mg", 0.8589, 0.3403, 0.6625], ["O", 0.6906, 0.8778, 0.9598], ["Si", 0.4119, 0.5999, 0.6603], ["Mg", 0.4515, 0.011, 0.757], ["O", 0.6708, 0.3459, 0.6402]]}, "definitions": "The barrier for holes is the channel's valence edge less the insulator's, and that for electrons is the insulator's conduction edge less the channel's. By our own rule, the glass's valence edge passes over one filled level for every 20 anions, which in oxides usually puts it 0.2 to 0.7 eV under the highest, and with nitrogen can put it further. Its conduction edge passes over up to as many empty levels that are spread over fewer than ten atoms.", "run_times": ["r²SCAN and HSE06 on the channel's crystal (4 atoms): 11 s on 16 vCPUs (Intel Xeon).", "melt, quench and vibrations of the glass with PET-MAD, 6 runs (120 atoms): 3,242 to 4,259 s each on 4 vCPUs (AMD EPYC).", "r²SCAN relaxation of the glass in the DFT code, 6 runs (120 atoms): 161 to 710 s each on 16 vCPUs (Intel Xeon).", "levels of the glass in the DFT code, once with HSE06 and twice with dielectric-dependent PBE0, 6 runs (120 atoms): 285 to 844 s each on 16 vCPUs (AMD EPYC, Intel Xeon).", "melt and quench of the insulator on the channel with PET-MAD, 10 runs (307 atoms): 911 to 2,134 s each on 16 vCPUs (AMD EPYC, Intel Xeon).", "r²SCAN relaxation of the stack in the DFT code, 10 runs (397 atoms): 292 to 1,177 s each on 16 vCPUs (AMD EPYC, Intel Xeon)."]}